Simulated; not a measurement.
{"film": "amorphous In–Ga oxide (In:Ga = 3:1)", "defect": "two H in an oxygen vacancy", "method": "Plane-wave PAW DFT in VASP 6.6.1, with the potentials In_d, Ga_d_GW, Zn, O and H, at 450 eV, in a periodic amorphous cell of about 72 metal atoms, made self-consistent at the one k-point (¼, ¼, ¼). Each run begins with a rough one in PBEsol, which in a charged cell gives a BRMIX warning, as it starts from neutral atoms. Every run is a single point at a structure that r²SCAN relaxed in our DFT code, in a cell that a learned potential had quenched. A defect's structure is a minimum from a search about one site. It needn't be the lowest there, nor its charge the stable one. The cell has one defect for about 100 O, and a uniform background cancels any charge. Its O are matched to the perfect film's by the least movement, which also names any vacant site, and a distance from the defect is from the nearest of that site and its H. r²SCAN and LAK are meta-GGAs, and HSE06 is a screened hybrid. A shift is a core electron's binding energy, as XPS sees it, less its element's mean in the perfect cell. An initial-state shift has no hole, and is that of the depth of r²SCAN's 1s level, for the metals too. A shift with the hole comes from the cost in total energy of taking an electron from one atom's O 1s, In 3d, Ga 2p or Zn 2p shell and out of the cell, while the valence electrons relax, without spin, and the atoms and the other core electrons are held. That cost less the 1s level's depth is set against its mean over eight O, or two atoms of that metal, drawn at random from the perfect cell, and the difference is added to the initial-state shift. A defect's cell is aligned with the perfect one on the levels of the half of the atoms that lie furthest from the defect. The atoms described are any hydroxyl's O, the nearest metal to any H on metal and, where electrons are trapped, the nearby metal or pair of metals whose spheres gain most s electrons in r²SCAN. Beside an H, those must also match the metals that hold the electrons in our DFT code. If that leaves no O or no metal, the most changed one is added, which is that within 4 Å whose 1s level the defect moves most, up or down. In, Ga and Zn count as bonded to O within 2.65, 2.35 and 2.5 Å, and to H within 2.45, 2.2 and 2.25, and H to O within 1.3.", "film's_making": "The film is modelled by 8 cubic, periodic and stoichiometric cells of 180 atoms, with no surface and no hydrogen of their own. A learned potential cooled each from a melt, at 10 K/ps from 1,900 to 700 K, at no pressure. r²SCAN relaxed the cells to zero pressure, though a cube keeps a shear stress of about 1 GPa, and aged them: it put a vacancy (neutral, and +2) or a proton at each O, or a hydride beside each metal atom, relaxed, undid that and relaxed again, and kept any form that was over 0.04 eV lower with no O–O or metal–metal bond. A wider search can still find lower ones. A sputtered or ALD film isn't made so, and its structure may differ.", "known_errors": "An initial-state shift can have the wrong sign beside a defect: in our first 450 or so defects, r²SCAN's hole added 0.4 to 1.0 eV at a hydroxyl, and took 0.3 to 1.0 eV from a metal with trapped electrons, 0.2 ± 0.1 from a hydride's metal and 0.1 ± 0.2 from an O beside a vacancy. Beside a charged defect that was alone, with no free carriers, the shifts would be roughly 0.2 eV higher for each positive charge and lower for each negative one, which can be 100% of them, and that isn't added. The few drawn atoms leave the zero of the shifts with a hole unsure by about 0.04 eV, or 8% of a shift of 0.5 eV. In five defects' cells, a cutoff of 600 eV or four k-points moved r²SCAN's shifts by at most 0.01 eV, or 2% of their mean size. Between gases, such shifts were within about 5% of those of PySCF with all electrons, though each metal had only two or three gases. No larger cell was tried, and no second code has repeated a film.", "lab_check": "Against hydroxyls' measured O 1s shifts in eight crystalline hydroxides and oxyhydroxides, r²SCAN's were 14% (0.16 eV) off on average, mostly too small, which passes our bar of 25%. LAK's and HSE06's were 12% off. In amorphous InGaZnO₄, ZnGa₂O₄ and ZnAl₂O₄, seven separations of O 1s from a metal's line, less the same in that metal's own oxide, were 92% (0.23 eV) off in r²SCAN, which misses that bar, though the sources themselves scatter by 0.1 to 0.3 eV. The shifts of metal–metal bonds in GaSe and InSe had the right sign and were 33% too small, but are too few for a test. No shift at a vacancy or a hydride was checked.", "series": "XPS shifts: pairs of H in oxygen vacancies in amorphous In–Ga oxide (In:Ga = 3:1)", "cell": {"name": "cell 3, site 142", "atoms_with_no_defect": "In54 Ga18 O108", "side_Å": 13.35, "film's_density_g/cm³": 6.51}, "charge": "0", "hydrogen_is": "two H on metals", "metals_about_the_vacant_site_in_the_perfect_film": "InGa2", "atoms_within_4_Å_of_the_defect_or_described_below,_by_their_numbers_in_this_cell,_xyz_in_Å": "the vacant site: 0.77 -0.27 -0.21; H 179: 0.00 0.00 0.00; H 180: 1.73 -0.87 -0.55; Ga 70: 0.26 0.75 1.32; Ga 56: 2.61 0.38 -0.29; In 19: -1.01 0.07 -1.65; O 110: -2.06 -1.33 -0.50; O 168: 2.07 0.80 1.65; O 104: 2.43 -3.19 -1.29; O 178: 3.25 -0.18 -2.47; O 150: -0.67 -0.26 2.52; O 139: 4.27 -0.41 0.09; O 137: -2.10 1.59 -0.62; O 80: 0.60 1.23 -2.48; In 13: 4.07 -1.93 -1.57; Ga 63: 0.68 -3.15 -1.71; In 49: -1.43 -2.05 1.29; O 98: 0.00 -1.65 -2.67; O 92: -0.15 2.52 1.45; O 169: 2.48 2.14 -0.73; In 52: 1.54 -0.49 -3.54; O 148: -0.44 -3.49 -0.34; In 12: -1.82 3.34 0.46; O 91: -3.19 -0.70 2.06; Ga 61: 1.51 2.98 -2.19; O 155: -2.01 0.93 -3.32", "atoms": [{"line": "O 1s of atom 178", "is": "the most changed O within 4 Å", "neighbours_(and_how_many_O_each_metal_has)": "In at 2.04 Å (5 O), In at 2.13 Å (6 O), In at 2.14 Å (6 O), Ga at 2.34 Å (4 O)", "from_the_defect_Å": 2.54, "in_the_perfect_film": "Ga at 1.98 Å (4 O), In at 2.07 Å (5 O), In at 2.17 Å (6 O), In at 2.29 Å (6 O)", "moved_from_there_Å": 0.26, "initial-state_shift_in_r²SCAN_eV": -0.08, "of_which_the_change_from_the_perfect_film_eV": -0.53, "shift_with_the_hole_eV": {"r²SCAN": -0.12, "LAK": -0.14, "HSE06": -0.13}}, {"line": "Ga 2p of atom 70", "is": "the nearest metal to an H on metal", "neighbours": "O at 1.82, 1.83 and 1.83 Å; H at 1.54 Å; nearest metal Ga at 2.87 Å", "from_the_defect_Å": 1.54, "in_the_perfect_film": "O at 1.82, 1.82, 1.83 and 1.84 Å; nearest metal Ga at 2.80 Å", "moved_from_there_Å": 0.14, "initial-state_shift_in_r²SCAN_eV": 0.34, "of_which_the_change_from_the_perfect_film_eV": 0.33, "shift_with_the_hole_eV": {"r²SCAN": 0.17, "LAK": 0.15, "HSE06": 0.15}}, {"line": "Ga 2p of atom 56", "is": "the nearest metal to an H on metal", "neighbours": "O at 1.82, 1.87, 2.06 and 2.34 Å; H at 1.55 Å; nearest metal Ga at 2.87 Å", "from_the_defect_Å": 1.55, "in_the_perfect_film": "O at 1.81, 1.87, 1.88 and 1.98 Å; nearest metal Ga at 2.80 Å", "moved_from_there_Å": 0.26, "initial-state_shift_in_r²SCAN_eV": 0.15, "of_which_the_change_from_the_perfect_film_eV": -0.18, "shift_with_the_hole_eV": {"r²SCAN": 0.03, "LAK": 0.05, "HSE06": -0.02}}], "other_atoms_within_4_Å": {"columns": "the atom (and its neighbours), its distance from the defect in Å, its initial-state shift in r²SCAN, and the change in that from the perfect film, in eV", "rows": ["In 19 (5 O and 1 H, was 6 O) 1.94 -0.23 0.30", "O 110 (In3) 2.50 -0.61 0.08", "O 168 (In2Ga2, was In2Ga) 2.51 0.34 0.43", "O 104 (In2Ga) 2.53 -0.11 -0.02", "O 150 (In3Ga) 2.62 0.70 -0.02", "O 139 (In2Ga2, was InGa2) 2.66 0.45 0.03", "O 137 (In3) 2.71 -0.47 0.01", "O 80 (In3Ga) 2.72 -0.22 0.04", "In 13 (6 O) 2.76 0.01 0.04", "Ga 63 (4 O) 2.77 -0.21 0.00", "In 49 (6 O) 2.81 0.39 0.14", "O 98 (In3Ga) 2.85 0.46 0.04", "O 92 (In2Ga) 2.91 0.36 0.27", "O 169 (InGa2) 3.00 -0.12 0.01", "In 52 (5 O) 3.02 -0.47 -0.11", "O 148 (InGa2) 3.41 -0.35 -0.06", "In 12 (5 O) 3.83 -0.15 0.12", "O 91 (In3Ga) 3.87 -0.30 0.13", "Ga 61 (5 O) 3.88 -0.21 0.00", "O 155 (In4) 3.99 -0.26 0.06"]}, "initial-state_shifts_in_r²SCAN_of_the_cell's_107_O": {"mean_change_from_the_perfect_film_of_the_14_within_4_Å_eV": 0.03, "greatest_eV": {"here": 0.76, "at_the_same_sites_in_the_perfect_film": 0.73}, "number_over_+0.8_eV": {"here": 0, "at_the_same_sites_in_the_perfect_film": 0}}, "mean_seconds_for_one_hole_on_16_vCPUs,_with_the_last_two_starting_from_r²SCAN's_orbitals": {"the start in PBEsol": 325, "r²SCAN": 469, "LAK": 724, "HSE06": 3505}, "run_times": ["r²SCAN ground state, with core levels and field gradients, in VASP, 2 runs (180 to 181 atoms): 660 to 792 s each on 16 vCPUs (AMD EPYC, Intel Xeon).", "single points with a core hole in r²SCAN, then LAK, then HSE06, in VASP, 3 runs (181 atoms): 4,746 to 5,400 s each on 16 vCPUs (AMD EPYC).", "LAK ground state, with core levels and field gradients, in VASP (181 atoms): 796 s on 16 vCPUs (Intel Xeon).", "HSE06 ground state, with core levels and field gradients, in VASP (181 atoms): 2,993 s on 16 vCPUs (Intel Xeon)."]}